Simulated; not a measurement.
{"formula": "Cs2ZnPo2", "space_group": "Ibam", "property": "refractive index and optical absorption", "method": {"name": "r²SCAN+rVV10 by independent particles, moved to HSE06's gap, without excitons, local fields, phonons or spin–orbit coupling", "program": "dft", "known_error": "In our tests on 54 crystals with direct gaps over 1.2 eV, it missed the refractive index measured below the gap by 3% on average, while Abbe numbers were about a quarter too high, and absorption near the edge was often only half the measured."}, "notes": ["The onsets share the error of HSE06's gap. We have no test against measurement on compounds of Po or At, and in our tests on 56 of Tl, Pb or Bi, HSE06 without spin–orbit coupling missed the measured gap by 0.5 eV on average, and was usually too wide.", "The remaining notes are on the crystal's structure and ground state.", "Nearly all the compounds of Po from which the hull is built are copies of like elements' compounds, so a missing competing phase is likelier than usual.", "Without spin–orbit coupling, the gap in r²SCAN+rVV10 of a compound of Pb, Bi or Po can be far wider than the real one, as it is in PbTe and Bi₂Te₃.", "With spin–orbit coupling a gap in r²SCAN+rVV10 is usually too narrow, so it needn't be nearer the real one than the gap without."], "caution": "Some of these results are doubtful; see the notes after them.", "values": {"refractive_index_at_long_wavelengths": 2.35, "electronic_permittivity": 5.54, "refractive_index_at_589_nm": 2.65, "refractive_index_at_589_nm_by_polarisation": {"along a": 2.58, "along b": 2.61, "along c": 2.76}, "birefringence_at_long_wavelengths": 0.144, "birefringence_at_589_nm": 0.182, "abbe_number": null, "onset_of_direct_absorption_at_1_per_μm_eV": 2.27, "onset_above_band_gap_eV": 0.12, "onset_of_direct_absorption_at_10_per_μm_eV": 2.89, "direct_absorption_at_589_nm_per_μm": 0, "efficiency_of_an_ideal_solar_cell_0.5_μm_thick_by_direct_absorption_percent": 16.1}, "structure": {"cell": {"a": 7.927, "b": 15.435, "c": 7.307}, "sites": [["Cs", "8j", 0.1786, 0.3576, 0], ["Zn", "4a", 0, 0, 0.25], ["Po", "8j", 0.1798, 0.1005, 0]], "relaxed_in": "r²SCAN+rVV10", "starting_structure": "a guess, made by putting other elements into another crystal's structure, with its cell estimated from like compounds, by learned potentials and a fit to DFT's volumes"}, "ground_state": {"method": "r²SCAN+rVV10", "program": "dft", "energy_above_hull_meV_per_atom": 0, "magnetic_order": "none"}, "notes_on_the_results": {"notes": ["Every transition is moved up by 0.33 eV, which makes the least direct gap 2.22 eV, as in HSE06. The band gap in HSE06 is 2.15 eV, and without phonons nothing is absorbed between the two.", "The transition across r²SCAN+rVV10's least direct gap, at Γ, is allowed: its Kane energy 2|p|²/m is 2.37 eV, as a mean over polarisations (7.1 along a, 0.00 along b and 0.00 along c). Another strong transition lies only 0.06 eV higher, and isn't counted.", "The polarisations' onsets lie close together: their spread, from where one reaches 1 per μm to where all do, is 0.08 eV.", "Up to 9 eV, the mean ε₂, smoothed by 0.1 eV, has a peak of 11 at 4.3 eV.", "The mean index rises by 0.2788 from 656 to 486 nm, for an Abbe number of 5.9, which doesn't count, since the crystal absorbs at or near those wavelengths.", "Sunlight (AM1.5G) offers 11.5 mA/cm² above the band gap of 2.15 eV, of which a film 500 nm thick on a mirror, with no reflection at its front, absorbs 9.5 by direct transitions. With only the radiative loss of a perfect absorber with that gap, a film's efficiency would be 16.1%.", "Spin–orbit coupling, which is left out, narrows the least direct gap by 0.74 eV, and may move the onsets by as much. The absorption at 589 nm could then be much stronger. A solar cell's efficiency could be far from this one."]}, "run_times": {"this_property": ["HSE06 single point with band energies (10 atoms, 32 k-points, bands at 4 k-points): 63 s on 16 vCPUs (Intel Xeon).", "r²SCAN+rVV10 single point with independent-particle optics, 2 runs (10 atoms, 48 k-points): 89 s (1 k-point for the optics, 24 empty bands) and 14 min (74 empty bands, k·p interpolation between the k-points) on 4 vCPUs (Intel Xeon).", "Together these used 78 vCPU-minutes."]}}